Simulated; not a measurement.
{"formula": "PbSe2", "space_group": "C2/m", "property": "large polarons", "method": {"name": "r²SCAN+rVV10, by Fröhlich's model and Feynman's solution of it, from the band masses, the Born charges and the vibrations at Γ, with the response to a field in r²SCAN", "program": "dft", "known_error": "In our tests on six simple semiconductors and halides, the electrons' coupling lay within 20% of the value that follows from measurements in five (listed by Devreese, arXiv:cond-mat/0004497) and was half of it in CuCl (whose measured phonon we took from memory), and holes, edges of d or f bands and compounds of Pb, Bi or Po weren't tested."}, "notes": ["Spin–orbit coupling is left out. Where an edge is made of the levels of Pb or Se, other than s levels, it can change that carrier's mass severalfold, and the other values change with the mass.", "Masses are in electron masses, at the polar phonons' energy from each band edge, and α is the Fröhlich coupling. The model leaves out short-range forces, which can trap a carrier whatever its α.", "Here k is in the reciprocal vectors of the cell that is given.", "The remaining notes are on the crystal's structure and ground state.", "With spin–orbit coupling a gap in r²SCAN+rVV10 is usually too narrow, so it needn't be nearer the real one than the gap without."], "caution": "Some of these results are doubtful; see the notes after them.", "values": {"electron_frohlich_coupling": null, "electron_polaron_binding_meV": null, "electron_polaron_mass_m_e": null, "hole_frohlich_coupling": null, "hole_polaron_binding_meV": null, "hole_polaron_mass_m_e": null, "mean_longitudinal_polar_phonon_meV": null}, "structure": {"cell": {"a": 10.171, "b": 4.447, "c": 8.493, "beta": 110.53}, "sites": [["Pb", "4i", 0.2, 0, 0.2301], ["Se", "4i", 0.1231, 0, 0.5349], ["Se", "4i", 0.4898, 0, 0.1355]], "relaxed_in": "r²SCAN+rVV10", "starting_structure": "a calculated one from the Alexandria database"}, "ground_state": {"method": "r²SCAN+rVV10", "program": "dft", "energy_above_hull_meV_per_atom": 98, "magnetic_order": "none"}, "notes_on_the_results": {"notes": ["A vibration at Γ is imaginary, at 22i cm⁻¹, so the crystal would distort. That vibration's kinetic energy is 57% Pb and 43% Se.", "ε∞ is 11.28. What follows is for the undistorted crystal, and leaves out any vibration that stays imaginary with the long wave's own field. By the others, 1/ε∞ − 1/ε₀, as a mean over directions, is 0.0476. The longitudinal polar modes that screen most lie between 10 and 18 meV. Of all this, only ε∞ counts as a value.", "Electrons, at a point near k = (0.93, 0, −0.6): the conductivity mass is 0.25, and α uses ⟨√m⟩² = 0.27. Summed over the polar modes, α is 0.75, and with a mean phonon of 15 meV the length √(ħ/2mω) is 31.3 Å. The polaron is bound by 11.0 meV, and its mass is 0.29. At 0.11 Å⁻¹ from this edge the band is still within 0.04 eV of it, where even the heaviest fitted mass would put it 0.10 eV away. So the band is flatter along that way than the model takes it to be, or has another valley there, and these carriers' values are rough. None of these numbers for the electrons counts as a value, since the crystal would distort.", "Holes, at the zone-boundary point k = (1, 0, 0): the conductivity mass is 0.52, and α uses ⟨√m⟩² = 0.65. Summed over the polar modes, α is 1.20, and with a mean phonon of 14 meV the length √(ħ/2mω) is 20.2 Å. The polaron is bound by 17.5 meV, and its mass is 0.68. With the band's anisotropy, the coupling is taken to add to the polaron's mass as α = 1.53 would in a round band. By direction and band, the masses run from about 0.29 to 4.6 or more, so one mass stands for them only roughly. None of these numbers for the holes counts as a value, since the crystal would distort, and since in r²SCAN+rVV10 another valley at a point near k = (0.86, 0.16, −0.45), or a flat stretch of the band, lies within 0.05 eV of their edge, and the model leaves that out.", "With so narrow a calculated gap, ε∞ and a light band's mass can be far off, and the polarons' values with them.", "The remaining notes are on the crystal's structure and ground state.", "Another structure of this formula, one from the Materials Project in space group I4/mcm, lies 68 meV per atom below the crystal.", "Spin–orbit coupling narrows the gap in r²SCAN+rVV10 little, if at all. In our tests on such compounds of Pb, Bi or Po, that gap was typically 20 to 30% narrower than HSE06's, which may itself be too wide."]}, "run_times": {"this_property": ["r²SCAN+rVV10 finite-difference Γ-point phonons with their ground state (6 atoms, 240 k-points): 55 s on 16 vCPUs (Intel Xeon).", "r²SCAN DFPT permittivity and Born charges with their ground state (6 atoms, 240 k-points, 1,728-point k-mesh for the density and further k-points of its own for the field's response): 2.2 min on 16 vCPUs (AMD EPYC).", "r²SCAN+rVV10 single point with band energies, 2 runs (6 atoms, 120 k-points): 9 s (bands at 105 k-points) and 10 s (bands at 197 k-points) on 16 vCPUs (Intel Xeon).", "r²SCAN+rVV10 single point with band energies, 3 runs (6 atoms, 120 k-points): from 9 s (bands at 1 k-point) to 17 s (bands at 15 k-points) on 4 vCPUs (Intel Xeon), summing to 37 s.", "Together these used 57 vCPU-minutes."]}}